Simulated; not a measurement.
{"formula": "TiCrP", "space_group": "Pnma", "property": "relaxed structure and formation energy", "method": {"name": "r²SCAN", "program": "dft", "known_error": "On magnetic metals in our tests, it missed measured formation enthalpies by 0.08 eV per atom and volumes by 2% on average. Its competing phases and elements may have used any of our builds. Put on one zero, their energies agreed within 0.13 meV per atom in nine of ten, but about one magnetic run in fifty ended in another state."}, "notes": ["A learned potential took the relaxation's first steps, and DFT finished it. No distortion of lower symmetry was looked for, except any that an order of spins or orbitals brings, so the crystal may be unstable against one.", "The hull is built from a list of measured and predicted phases of these elements, in the same method. Most of those were relaxed by a learned potential and then loosely by DFT, which in a few left the potential's cell as it was.", "In our tests the cohesive energies of 22 transition metals missed by 0.4 eV per atom on average, and a compound carries its elements' errors in proportion.", "The states at the Fermi level are averaged over about 0.1 eV.", "r²SCAN puts the magnetic metals Cr, Fe and Co too low in energy beside many of their compounds, so one that has been made can seem unstable, most of all where that element is among its competing phases. In our tests, the formation energies of CoSb, Co₂P, Zr₂Co, HfCo₂, FeGe, FeSi and Cr₃Si lay about 0.1 to 0.2 eV per atom above measured ones, but those of Pt's alloys with Cr or Fe (CrPt₃, FePt, FePt₃ and Fe₃Pt) lay about as far below.", "r²SCAN can give a metal moments that are too large, or that the real one lacks, and can choose the wrong order."], "values": {"formation_energy_eV_per_atom": -0.944, "energy_above_hull_meV_per_atom": 0, "cohesive_energy_eV_per_atom": 4.8, "band_gap_eV": 0.0, "states_at_fermi_level_per_eV_per_atom": 0.27, "unenhanced_sommerfeld_coefficient_mJ_per_K2_per_mol_of_atoms": 0.64, "density_g_per_cm3": 5.42, "volume_Å3_per_atom": 13.35, "magnetic_order": "antiferromagnetic", "kind_of_order_is_decided_in_this_method": true, "net_moment_μB_per_formula_unit": 0.0, "dimensions_of_bonding": 3, "is_polar": false, "nearest_neighbours_Å": {"Cr–P": 2.37, "Ti–P": 2.53}, "neighbours": {"Ti": "5 P (2 at 2.53, 2 at 2.60 and 1 at 2.66 Å), 6 Cr (2 at 2.82, 3 at 2.88 and 1 at 2.95 Å) and 4 Ti (2 at 3.13 and 2 at 3.26 Å)", "Cr": "4 P (3 at 2.37 and 1 at 2.40 Å), 2 Cr at 2.58 Å and 6 Ti (2 at 2.82, 3 at 2.88 and 1 at 2.95 Å) [CrP₄ tetrahedron, angles 93 to 119°]", "P": "4 Cr (3 at 2.37 and 1 at 2.40 Å) and 5 Ti (2 at 2.53, 2 at 2.60 and 1 at 2.66 Å)"}, "lowest_mixture_of_other_formulas": [{"formula": "TiP", "space_group": "P6_3/mmc", "share_of_atoms": 0.667, "formation_energy_eV_per_atom": -1.314, "structure_is_from": "the Materials Project"}, {"formula": "Cr", "share_of_atoms": 0.333}], "energy_above_that_mixture_meV_per_atom": -68}, "measured": ["Measured on TiCrP (P-62m): volume 12.96 Å³/atom (diffraction)."], "structure": {"cell": {"a": 6.114, "b": 3.569, "c": 7.34}, "sites": [["Ti", "4c", 0.034, 0.25, 0.1725], ["Cr", "4c", 0.1369, 0.25, 0.5547], ["P", "4c", 0.2575, 0.25, 0.862]], "relaxed_in": "r²SCAN", "before_relaxation": {"source": "a calculated one from the Open Quantum Materials Database", "space_group": "Pnma", "cell": {"a": 6.149, "b": 3.461, "c": 7.308}, "sites": [["Ti", "4c", 0.0409, 0.25, 0.1697], ["Cr", "4c", 0.1312, 0.25, 0.5531], ["P", "4c", 0.2556, 0.25, 0.859]]}}, "notes_on_the_results": {"notes": ["Through its 5 P, Ti shares edges with 6 Ti and 6 Cr, and corners with 8 Ti (Ti–P–Ti 135 to 141°) and 8 Cr. Through its 4 P, Cr shares edges with 6 Ti and 2 Cr, and corners with 8 Ti and 8 Cr (Cr–P–Cr 98 to 131°).", "The formation energy is relative to ω-Ti (lower in r²SCAN than its usual form), antiferromagnetic bcc Cr and black P (measured enthalpies usually start from red P or else from white P, which lies higher).", "Another structure of this formula, a measured one (COD 1531105) in space group P-62m, lies 5 meV per atom above the crystal, which counts as a tie, and its volume is about 5% smaller.", "It has no gap, as the valence and conduction bands overlap, by at least 0.24 eV."]}, "run_times": {"relaxation_and_ground_state": ["The learned potential PET-OMat, first guess at the structure, which DFT may not use (12 atoms): 8 s on 4 vCPUs (AMD EPYC).", "r²SCAN single point, 18 runs (12 atoms): from 14 s (216 k-points, light settings) to 46 s (216 k-points, spin-polarised, light settings) on 4 vCPUs (Intel Xeon), summing to 8.1 min.", "r²SCAN single point, 23 runs (spin-polarised): from 8 s (12 atoms, 550 k-points) to 42 s (24 atoms, 108 k-points, light settings) on 16 vCPUs, summing to 7.7 min.", "r²SCAN relaxation, 11 runs (spin-polarised): from 9 s (12 atoms, 240 k-points, 2 steps) to 69 s (12 atoms, 270 k-points, 7 steps) on 16 vCPUs, summing to 5.0 min.", "r²SCAN single point, 2 runs (12 atoms, spin-polarised, light settings): 2.4 min (200 k-points) and 2.8 min (192 k-points) on 4 vCPUs.", "r²SCAN single point with band energies, 4 runs (12 atoms, 540 k-points, spin-polarised): from 14 s (bands at 10 k-points) to 2.0 min (bands at 789 k-points) on 16 vCPUs, summing to 3.5 min.", "Together these used 5.2 vCPU-hours."]}}